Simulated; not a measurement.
{"formula": "Pd4CuAg", "space_group": "P4/mmm", "property": "optical response and colour of a metal", "method": {"name": "r²SCAN", "program": "dft", "known_error": "In our tests on 21 metals, its reflectance near 633 nm missed the measured one by 4 percentage points in the median, but by 19 to 28 in copper, TiN and AuAl₂, and in an earlier test by 38 in VN."}, "notes": ["The spectrum is that of independent particles, without local fields or spin–orbit coupling. The free electrons' damping isn't calculated, but taken as 0.1 eV. The transitions between bands are smeared by 0.1 eV, and their lifetimes, which would smooth peaks and dips, are left out.", "A reflectance is a flat surface's at normal incidence, and the colour is that of its mirror reflection in daylight. They and ε are means over polarisations. The film is free-standing and has that mean ε, and the sunlight is AM1.5G. The sphere is far smaller than the wavelength, and a value for a range is a mean over photon energy.", "The lowest plasmon is taken as the first energy at which ε₁ rises through zero with an ε₂ under 2, or under 5 if that zero is sharp."], "structure": {"cell": {"a": 2.766, "c": 11.545}, "sites": [["Pd", "2g", 0, 0, 0.3208], ["Pd", "2h", 0.5, 0.5, 0.1492], ["Cu", "1a", 0, 0, 0], ["Ag", "1d", 0.5, 0.5, 0.5]], "relaxed_in": "r²SCAN", "starting_structure": "a calculated one from the Alexandria database"}, "values": {"unscreened_plasma_energy_of_free_electrons_eV": 5.81, "least_unscreened_plasma_energy_over_polarisations_eV": 5.04, "polarisation_of_plasmon_and_onset": "across c", "lowest_plasmon_eV": null, "interband_onset_eV": null, "reflectance_percent": {"450 nm": 57, "550 nm": 63, "633 nm": 66, "650 nm": 67}, "permittivity_at_633_nm": {"ε1": -11, "ε2": 18}, "interband_ε2": {"0.5 eV": 58, "0.75 eV": 48, "1 eV": 37, "1.25 eV": 29, "1.5 eV": 22, "2 eV": 17, "3 eV": 9.6, "5 eV": 5.3}, "plasmonic_quality_−ε1/ε2_at_633_nm": 0.62, "colour_CIELAB": {"L*": 84, "a*": 0, "b*": 5, "C*": 5}, "sunlight_absorbed_by_an_opaque_piece_percent": 31, "daylight_through_a_10_nm_film_percent": 27, "width_of_hyperbolic_range_eV": 0.0, "absorption_of_a_small_sphere_in_water_um2_per_um3": {"400 to 700 nm": 20, "700 to 1350 nm": 4.2}, "mean_interband_ε2_from_800_to_2500_nm": 38}, "ground_state": {"method": "r²SCAN", "program": "dft", "energy_above_hull_meV_per_atom": 7, "magnetic_order": "none"}, "notes_on_the_results": {"notes": ["The free electrons' plasma energy is 5.81 eV (6.2 across c and 5.0 along c). The plasmon is given for light polarised across c, where the crystal conducts best. That polarisation's ε₁ first rises through zero at 7.23 eV, but with an ε₂ of 2.1 that is too damped to count as a plasmon. With such a loss a zero counts only if its width is under a fifth of its energy, and this one's width is 3.81 eV. That polarisation has no plasmon up to 24 eV. By axis, the lowest plasmons are: none under 8 eV (a zero at 7.23 eV is too damped) across c and 7.42 eV along c.", "For light polarised across c, the ε₂ of the transitions between bands is already over 1 at 0.3 eV, the lowest energy that is looked at, so no onset is given.", "At 633 nm, depending on the polarisation, it reflects 68% across c and 64% along c, a contrast of 4 points.", "The absorption of a small sphere of it in water has no strong, clear peak between 0.5 and 5 eV, but rises to 94 μm² per μm³ by 5 eV. The sphere's plasmon needs ε₁ near −3.5 and a small ε₂.", "From 7.24 eV to 7.42 eV, ε₁ is negative for one polarisation and positive for another. But to count as hyperbolic it has to be larger in size than ε₂ in both, and no such range is 0.05 eV wide. Within that stretch it comes nearest at 7.32 eV, where ε is 0.10 + 2.1i across c and −0.10 + 2.0i along c."]}, "run_times": {"this_property": ["r²SCAN single point with independent-particle optics (6 atoms, 676 k-points, 338-point k-mesh for the optics, 107 bands, k·p interpolation between the k-points): 1.9 min on 4 vCPUs (AMD EPYC)."]}}